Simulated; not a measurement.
{"formula": "SrAu2F8", "space_group": "I-4", "property": "refractive index and optical absorption", "method": {"name": "r²SCAN by independent particles, moved to HSE06's gap, without excitons, local fields, phonons or spin–orbit coupling", "program": "dft", "known_error": "In our tests on 54 crystals with direct gaps over 1.2 eV, it missed the refractive index measured below the gap by 3% on average, while Abbe numbers were about a quarter too high, and absorption near the edge was often only half the measured."}, "notes": ["If p, d or f levels of Au form a band edge, spin–orbit coupling mixes them, which can brighten a weak or forbidden transition, though not one that parity forbids.", "If this gap lies between the filled and the empty d levels of Au, excitations within that shell can absorb light far below it.", "The onsets share the error of HSE06's gap. In our one test on a compound with trivalent Cu, Ag or Au, the mixed-valent AgO, HSE06's gap was a few tenths of an eV narrower than the measured one, though it often overstates other metals' gaps between d levels.", "Coordinates of k are in the reciprocal axes of the conventional cell.", "The remaining notes are on the crystal's structure and ground state.", "In our tests on compounds of Rh, Ir, Pd, Pt or Au with oxygen or a halogen, the gap in r²SCAN was typically 30 to 50% narrower than HSE06's, which may itself be too wide.", "With spin–orbit coupling a gap in r²SCAN is usually too narrow, so it needn't be nearer the real one than the gap without."], "caution": "Some of these results are doubtful; see the notes after them.", "structure": {"cell": {"a": 9.549, "c": 7.326}, "sites": [["Sr", "2a", 0, 0, 0], ["Sr", "2c", 0, 0.5, 0.25], ["Au", "8g", 0.1651, 0.225, 0.6226], ["F", "8g", 0.0142, 0.8347, 0.7173], ["F", "8g", 0.0509, 0.7604, 0.2828], ["F", "8g", 0.1005, 0.5904, 0.9618], ["F", "8g", 0.1532, 0.2247, 0.0252]], "relaxed_in": "r²SCAN", "starting_structure": "a calculated one from the Open Quantum Materials Database"}, "values": {"refractive_index_at_long_wavelengths": 1.65, "electronic_permittivity": 2.74, "refractive_index_at_589_nm": 1.68, "refractive_index_at_589_nm_by_polarisation": {"across c": 1.72, "along c": 1.58}, "birefringence_at_long_wavelengths": 0.137, "birefringence_at_589_nm": 0.148, "abbe_number": 42, "onset_of_direct_absorption_at_1_per_μm_eV": 4.78, "onset_above_band_gap_eV": 0.06, "onset_of_direct_absorption_at_10_per_μm_eV": 6.39, "direct_absorption_at_589_nm_per_μm": 0, "efficiency_of_an_ideal_solar_cell_0.5_μm_thick_by_direct_absorption_percent": 0.0}, "ground_state": {"method": "r²SCAN", "program": "dft", "energy_above_hull_meV_per_atom": 0, "magnetic_order": "none"}, "notes_on_the_results": {"notes": ["Every transition is moved up by 1.68 eV, which makes the least direct gap 4.72 eV, as in HSE06. That is also its band gap.", "The transition across r²SCAN's least direct gap, at the zone-boundary point k = (0.5, 0.5, 0), is forbidden or nearly so: its Kane energy 2|p|²/m is under 0.01 eV. The first transition at that point whose mean Kane energy is 1 eV or more lies 3.01 eV higher.", "The polarisations' onsets lie close together: their spread, from where one reaches 1 per μm to where all do, is 0.06 eV.", "Up to 12 eV, the mean ε₂, smoothed by 0.1 eV, has peaks of 0.52 at 5.1 eV, 0.37 at 5.8 eV, 2.1 at 7.0 eV and 7.1 at 8.0 eV.", "Spin–orbit coupling, which is left out, narrows the least direct gap by 0.19 eV, and may move the onsets by as much.", "In hindsight, the test on AgO probably shows no error of HSE06's.", "The remaining notes are on the crystal's structure and ground state.", "Learned potentials relaxed some other structures of this formula and put them higher, and DFT didn't calculate them, so one may still be lower."]}, "run_times": {"this_property": ["HSE06 single point with band energies (22 atoms, 3×3×3 k-mesh, bands at 5 k-points): 35 s on 16 vCPUs (AMD EPYC).", "r²SCAN single point with independent-particle optics (22 atoms, 45 k-points, 184 bands, k·p interpolation between the k-points): 85 s on 4 vCPUs (AMD EPYC).", "r²SCAN single point with independent-particle optics (22 atoms, 45 k-points, 1 k-point for the optics, 46 empty bands): 28 s on 4 vCPUs (AMD EPYC).", "Together these used 17 vCPU-minutes."]}}